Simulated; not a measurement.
{"formula": "La2PdPt4As3", "space_group": "P-4m2", "property": "relaxed structure and formation energy", "method": {"name": "r²SCAN", "program": "our DFT code", "known_error": "On compounds other than oxides and halides in our tests, it missed measured formation enthalpies by 0.06 eV per atom and volumes by 1.6% on average. Its competing phases and elements may have used any of our builds. Put on one zero, their energies agreed within 0.13 meV per atom in nine of ten, but about one magnetic run in fifty ended in another state."}, "notes": ["A learned potential took the relaxation's first steps, and DFT finished it. No distortion of lower symmetry was looked for, except any that an order of spins or orbitals brings, so the crystal may be unstable against one.", "The values with spin–orbit coupling rest on a further run, with no atom moved. All the others leave it out. In our tests on six compounds, our DFT code and VASP differed by 0.01 eV per atom on average in the coupling's effect on the formation energy.", "The hull is built from a list of measured and predicted phases of these elements, in the same method. Most of those were relaxed by a learned potential and then loosely by DFT, which in a few left the potential's cell as it was.", "In our tests the cohesive energies of 22 transition metals missed by 0.4 eV per atom on average, and a compound carries its elements' errors in proportion.", "The states at the Fermi level are averaged over about 0.1 eV.", "A label such as Pt1 counts that element's sites, in the structure's order.", "Our list of phases has no other structure of this formula, so none was compared."], "structure": {"cell": {"a": 4.406, "c": 10.155}, "sites": [["La", "2g", 0, 0.5, 0.2478], ["Pd", "1a", 0, 0, 0], ["Pt", "1c", 0.5, 0.5, 0.5], ["Pt", "1d", 0, 0, 0.5], ["Pt", "2g", 0, 0.5, 0.8641], ["As", "1b", 0.5, 0.5, 0], ["As", "2g", 0, 0.5, 0.6271]], "relaxed_in": "r²SCAN", "before_relaxation": {"source": "a calculated one from the Alexandria database", "space_group": "P-4m2", "cell": {"a": 4.384, "c": 10.427}, "sites": [["La", "2g", 0, 0.5, 0.2476], ["Pd", "1a", 0, 0, 0], ["Pt", "1c", 0.5, 0.5, 0.5], ["Pt", "1d", 0, 0, 0.5], ["Pt", "2g", 0, 0.5, 0.8597], ["As", "1b", 0.5, 0.5, 0], ["As", "2g", 0, 0.5, 0.628]]}}, "values": {"formation_energy_eV_per_atom": -0.941, "energy_above_hull_meV_per_atom": 115, "cohesive_energy_eV_per_atom": 5.27, "band_gap_eV": 0.0, "states_at_fermi_level_per_eV_per_atom": 0.5, "unenhanced_sommerfeld_coefficient_mJ_per_K2_per_mol_of_atoms": 1.17, "density_g_per_cm3": 11.7, "volume_Å3_per_atom": 19.71, "magnetic_order": "none", "formation_energy_with_spin_orbit_eV_per_atom": -0.919, "band_gap_with_spin_orbit_eV": 0.0, "states_at_fermi_level_with_spin_orbit_per_eV_per_atom": 0.51, "dimensions_of_bonding": 3, "is_polar": false, "nearest_neighbours_Å": {"Pt–As": 2.41, "Pd–Pt": 2.6, "La–Pt": 3.32}, "neighbours": {"La": "8 Pt (4 at 3.32 and 4 at 3.38 Å), 2 Pd at 3.34 Å and 6 As (2 at 3.34 and 4 at 3.36 Å) [LaAs₆ trigonal prism; 1 more As at 3.85 Å]", "Pd": "4 Pt at 2.60 Å, 4 As at 3.12 Å and 4 La at 3.34 Å", "Pt1 and Pt2": "4 As at 2.55 Å, 4 Pt at 3.12 Å and 4 La at 3.38 Å [PtAs₄ tetrahedron, angles 105 to 119°]", "Pt3": "3 As (1 at 2.41 and 2 at 2.60 Å), 2 Pd at 2.60 Å and 4 La at 3.32 Å", "As1": "4 Pt at 2.60 Å, 4 Pd at 3.12 Å and 4 La at 3.34 Å", "As2": "5 Pt (1 at 2.41 and 4 at 2.55 Å) and 4 La at 3.36 Å"}, "lowest_mixture_of_other_formulas": [{"formula": "La2Pt8As", "space_group": "Amm2", "share_of_atoms": 0.339, "formation_energy_eV_per_atom": -0.944, "structure_is_by_analogy": true}, {"formula": "LaPtAs", "space_group": "P6_3/mmc", "share_of_atoms": 0.315, "formation_energy_eV_per_atom": -1.473, "structure_is_by_analogy": true}, {"formula": "LaPd3As2", "space_group": "C2/m", "share_of_atoms": 0.2, "formation_energy_eV_per_atom": -0.926, "structure_is_by_analogy": true}, {"formula": "PtAs2", "space_group": "Pa-3", "share_of_atoms": 0.146, "formation_energy_eV_per_atom": -0.592, "structure_is_from": "the Materials Project"}], "energy_above_that_mixture_meV_per_atom": 115}, "notes_on_the_results": {"notes": ["Through its 6 As, La shares faces with 2 La, edges with 2 La, 2 Pd and 9 Pt, and corners with 8 La (La–As–La 124 to 136°), 4 Pd and 10 Pt. Through its 4 As, Pd shares edges with 4 La, 4 Pd and 4 Pt, and corners with 8 La, 4 Pd (Pd–As–Pd 180°) and 8 Pt. Through their 4 As, Pt1 and Pt2 each share edges with 4 La and 4 Pt, and corners with 8 La and 8 Pt (Pt–As–Pt 119 to 120°). Through its 3 As, Pt3 shares edges with 5 La and 2 Pd, and corners with 2 La, 4 Pd and 10 Pt (Pt–As–Pt 106 to 120°).", "The formation energy is relative to double hcp La, fcc Pd (ferromagnetic in r²SCAN, unlike the real metal; the moments lower that metal by about 10 meV per Pd atom), fcc Pt and black As (not its usual form).", "No lower state came from starting with parallel spins."]}, "run_times": {"relaxation_and_ground_state": ["The learned potential PET-MAD, first guess at the structure, which DFT may not use (10 atoms): 10 s on 4 vCPUs (Intel Xeon).", "Our DFT code, r²SCAN single point, 5 runs (10 atoms): from 14 s (192 k-points, light settings) to 30 s (432 k-points) on 4 vCPUs (Intel Xeon), summing to 1.9 min.", "Our DFT code, r²SCAN relaxation (10 atoms, 196 k-points, 6 steps): 49 s on 4 vCPUs (Intel Xeon).", "Our DFT code, r²SCAN single point with band energies (10 atoms, 256 k-points, bands at 115 k-points): 19 s on 16 vCPUs (Intel Xeon).", "Our DFT code, r²SCAN single point with density of states (10 atoms, 147 k-points, 1,176-point k-mesh for the density of states): 10 s on 16 vCPUs (Intel Xeon).", "Our DFT code, r²SCAN+SOC single point with density of states (10 atoms, 147 k-points, 1,176-point k-mesh for the density of states): 45 s on 16 vCPUs (Intel Xeon).", "Together these used 31 vCPU-minutes."]}}